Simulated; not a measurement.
{"formula": "CaSe2O5", "space_group": "Pbcn", "property": "band gap", "method": {"name": "HSE06, without phonons or spin–orbit coupling, but for the values that name the coupling", "program": "dft", "known_error": "In our tests on crystals other than halides to which it gave 4 to 6 eV, HSE06 missed 14 measured band gaps by 0.4 eV on average, nearly always too narrow, and 28 edges of absorption by as much, either way."}, "caution": "The crystal's structure or ground state is in some doubt; see the notes after the results.", "structure": {"cell": {"a": 6.875, "b": 11.176, "c": 6.808}, "sites": [["Ca", "4c", 0, 0.0576, 0.25], ["Se", "8d", 0.1239, 0.3429, 0.0502], ["O", "4c", 0, 0.4242, 0.25], ["O", "8d", 0.1754, 0.0708, 0.5452], ["O", "8d", 0.1968, 0.2197, 0.1639]], "relaxed_in": "r²SCAN", "starting_structure": "a calculated one from the Alexandria database"}, "values": {"band_gap_eV": 4.83, "gap_type": "direct", "valence_top_at": "Γ", "conduction_bottom_at": "Γ", "least_direct_gap_eV": 4.83, "band_gap_with_spin_orbit_eV": 4.82}, "ground_state": {"method": "r²SCAN", "program": "dft", "energy_above_hull_meV_per_atom": 13, "band_gap_eV": 3.89, "magnetic_order": "none"}, "notes_on_the_results": {"notes": ["The gap with spin–orbit coupling is HSE06's, less the 0.01 eV that the coupling takes from the gap in r²SCAN on this structure.", "The remaining notes are on the crystal's structure and ground state.", "The crystal lies 13 meV per atom above another structure of this formula, a measured one (COD 2106897) in space group Pbca."]}, "run_times": {"this_property": ["HSE06 single point with band energies (32 atoms, 18 k-points, bands at 6 k-points): 32 s on 16 vCPUs (AMD EPYC).", "r²SCAN+SOC single point with band energies (32 atoms, 18 k-points, with a search for the band edges over many further k-points): 28 s on 16 vCPUs (AMD EPYC).", "Together these used 16 vCPU-minutes.", "Of these, the runs added for a study of the band edges with spin–orbit coupling (methods run: r²SCAN+SOC) used 7.5 vCPU-minutes.", "A calculation may also rest on runs that weren't added for it."]}}